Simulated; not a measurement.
{"formula": "C17H13BrN4O2", "space_group": "P-1", "property": "electric field gradients and quadrupole couplings", "method": {"name": "r²SCAN+rVV10", "program": "dft", "known_error": "In our tests on 74 crystals, 83 quadrupole couplings of various elements lay typically 10% from the measured ones, and within 25% four times in five, though small ones can be far off."}, "notes": ["The gradients are for atoms at rest. Vzz is the tensor's principal value of largest size. A coupling is the size of eQVzz/h, for the isotope's tabulated quadrupole moment Q (Stone, IAEA, INDC(NDS)-0833, 2021). A site's number counts its element's sites in the structure's order.", "Our tests had no ²H, and no ¹⁴N in a molecule. Where water or a CH₃, NH₃ or NH₄ group turns, a measured coupling is an average, and can be far smaller.", "The remaining notes are on the crystal's structure and ground state.", "In a crystal of molecules, the gap in r²SCAN+rVV10 was typically 35 to 45% narrower than by G₀W₀ in our tests."], "caution": "Some of these results are doubtful; see the notes after them.", "values": {"sites": {"C1": {"Vzz_1e21_V_per_m2": 2.61, "asymmetry": 0.25}, "C2": {"Vzz_1e21_V_per_m2": 3.22, "asymmetry": 0.07}, "C3": {"Vzz_1e21_V_per_m2": -2.22, "asymmetry": 0.85}, "C4": {"Vzz_1e21_V_per_m2": 2.9, "asymmetry": 0.81}, "C5": {"Vzz_1e21_V_per_m2": 0.94, "asymmetry": 0.6}, "C6": {"Vzz_1e21_V_per_m2": 3.29, "asymmetry": 0.47}, "C7": {"Vzz_1e21_V_per_m2": 2.4, "asymmetry": 0.48}, "C8": {"Vzz_1e21_V_per_m2": -3.65, "asymmetry": 0.53}, "C9": {"Vzz_1e21_V_per_m2": 3.97, "asymmetry": 0.15}, "C10": {"Vzz_1e21_V_per_m2": 2.03, "asymmetry": 0.86}, "C11": {"Vzz_1e21_V_per_m2": 3.1, "asymmetry": 0.6}, "C12": {"Vzz_1e21_V_per_m2": 2.23, "asymmetry": 0.05}, "C13": {"Vzz_1e21_V_per_m2": 3.24, "asymmetry": 0.06}, "C14": {"Vzz_1e21_V_per_m2": 2.81, "asymmetry": 0.34}, "C15": {"Vzz_1e21_V_per_m2": 4.05, "asymmetry": 0.18}, "C16": {"Vzz_1e21_V_per_m2": -3.76, "asymmetry": 0.05}, "C17": {"Vzz_1e21_V_per_m2": 2.02, "asymmetry": 0.86}, "H1": {"Vzz_1e21_V_per_m2": 2.79, "asymmetry": 0.08, "isotope": "2H", "quadrupole_coupling_size_MHz": 0.193, "highest_NQR_line_MHz": 0.148}, "H2": {"Vzz_1e21_V_per_m2": 2.84, "asymmetry": 0.07, "isotope": "2H", "quadrupole_coupling_size_MHz": 0.196, "highest_NQR_line_MHz": 0.15}, "H3": {"Vzz_1e21_V_per_m2": 2.88, "asymmetry": 0.04, "isotope": "2H", "quadrupole_coupling_size_MHz": 0.199, "highest_NQR_line_MHz": 0.151}, "H4": {"Vzz_1e21_V_per_m2": 2.66, "asymmetry": 0.08, "isotope": "2H", "quadrupole_coupling_size_MHz": 0.184, "highest_NQR_line_MHz": 0.142}, "H5": {"Vzz_1e21_V_per_m2": 2.84, "asymmetry": 0.05, "isotope": "2H", "quadrupole_coupling_size_MHz": 0.197, "highest_NQR_line_MHz": 0.15}, "H6": {"Vzz_1e21_V_per_m2": 2.75, "asymmetry": 0.08, "isotope": "2H", "quadrupole_coupling_size_MHz": 0.19, "highest_NQR_line_MHz": 0.147}, "H7": {"Vzz_1e21_V_per_m2": 2.77, "asymmetry": 0.08, "isotope": "2H", "quadrupole_coupling_size_MHz": 0.192, "highest_NQR_line_MHz": 0.148}, "H8": {"Vzz_1e21_V_per_m2": 2.83, "asymmetry": 0.1, "isotope": "2H", "quadrupole_coupling_size_MHz": 0.196, "highest_NQR_line_MHz": 0.152}, "H9": {"Vzz_1e21_V_per_m2": 2.81, "asymmetry": 0.08, "isotope": "2H", "quadrupole_coupling_size_MHz": 0.194, "highest_NQR_line_MHz": 0.149}, "H10": {"Vzz_1e21_V_per_m2": 2.73, "asymmetry": 0.06, "isotope": "2H", "quadrupole_coupling_size_MHz": 0.188, "highest_NQR_line_MHz": 0.144}, "H11": {"Vzz_1e21_V_per_m2": 2.69, "asymmetry": 0.05, "isotope": "2H", "quadrupole_coupling_size_MHz": 0.186, "highest_NQR_line_MHz": 0.142}, "H12": {"Vzz_1e21_V_per_m2": 2.78, "asymmetry": 0.06, "isotope": "2H", "quadrupole_coupling_size_MHz": 0.192, "highest_NQR_line_MHz": 0.147}, "H13": {"Vzz_1e21_V_per_m2": 2.67, "asymmetry": 0.04, "isotope": "2H", "quadrupole_coupling_size_MHz": 0.185, "highest_NQR_line_MHz": 0.14}, "O1": {"Vzz_1e21_V_per_m2": -15.4, "asymmetry": 0.18, "isotope": "17O", "quadrupole_coupling_size_MHz": 9.56, "highest_NQR_line_MHz": 2.85}, "O2": {"Vzz_1e21_V_per_m2": -14.0, "asymmetry": 0.42, "isotope": "17O", "quadrupole_coupling_size_MHz": 8.68, "highest_NQR_line_MHz": 2.52}, "N1": {"Vzz_1e21_V_per_m2": -9.12, "asymmetry": 0.02, "isotope": "14N", "quadrupole_coupling_size_MHz": 4.51, "highest_NQR_line_MHz": 3.4}, "N2": {"Vzz_1e21_V_per_m2": -7.14, "asymmetry": 0.14, "isotope": "14N", "quadrupole_coupling_size_MHz": 3.53, "highest_NQR_line_MHz": 2.78}, "N3": {"Vzz_1e21_V_per_m2": -7.76, "asymmetry": 0.04, "isotope": "14N", "quadrupole_coupling_size_MHz": 3.83, "highest_NQR_line_MHz": 2.92}, "N4": {"Vzz_1e21_V_per_m2": -7.92, "asymmetry": 0.07, "isotope": "14N", "quadrupole_coupling_size_MHz": 3.91, "highest_NQR_line_MHz": 3.01}, "Br": {"Vzz_1e21_V_per_m2": 73.7, "asymmetry": 0.16, "Vzz_axis": "towards a neighbouring C", "isotope": "79Br", "quadrupole_coupling_size_MHz": 550, "highest_NQR_line_MHz": 276}}}, "structure": {"cell": {"a": 8.282, "b": 8.468, "c": 11.973, "alpha": 93.16, "beta": 107.04, "gamma": 113.3}, "sites": [["C", "2i", 0.0409, 0.3522, 0.4409], ["C", "2i", 0.0419, 0.2597, 0.5328], ["C", "2i", 0.0622, 1.0011, 0.8112], ["C", "2i", 0.0553, 0.23, 0.0767], ["C", "2i", 0.0866, 0.1475, 0.1794], ["C", "2i", 0.1152, 0.9759, 0.3687], ["C", "2i", 0.1208, 0.8818, 0.4684], ["C", "2i", 0.1249, 0.7, 0.6546], ["C", "2i", 0.1612, 0.7658, 0.1087], ["C", "2i", 0.2697, 1.0021, 1.002], ["C", "2i", 0.2589, 0.2079, 0.2726], ["C", "2i", 0.2729, 0.121, 0.3667], ["C", "2i", 0.2848, 0.9315, 0.5663], ["C", "2i", 0.2876, 0.8422, 0.66], ["C", "2i", 0.3849, 0.2297, 0.8914], ["C", "2i", 0.4144, 0.5275, 0.3136], ["C", "2i", 0.4299, 0.3693, 0.2769], ["H", "2i", 0.0581, 0.7481, 0.1517], ["H", "2i", 0.1658, 0.4638, 0.4428], ["H", "2i", 0.1695, 0.296, 0.6077], ["H", "2i", 0.1514, 0.6375, 0.0779], ["H", "2i", 0.3005, 0.8482, 0.1706], ["H", "2i", 0.3467, 0.3388, 0.8946], ["H", "2i", 0.4059, 0.208, 0.8074], ["H", "2i", 0.4048, 0.1692, 0.4395], ["H", "2i", 0.4126, 0.0429, 0.5727], ["H", "2i", 0.4133, 0.8839, 0.7371], ["H", "2i", 0.4498, 0.3712, 0.1908], ["H", "2i", 0.5105, 0.2567, 0.966], ["H", "2i", 0.4462, 0.6304, 0.6573], ["O", "2i", 0.1739, 0.3611, 0.0605], ["O", "2i", 0.42, 0.0709, 0.0832], ["N", "2i", 0.0491, 0.0833, 0.7201], ["N", "2i", 0.1239, 0.8509, 0.0075], ["N", "2i", 0.2346, 0.071, 0.9007], ["N", "2i", 0.4018, 0.6508, 0.3478], ["Br", "2i", 0.1298, 0.5716, 0.7797]], "relaxed_in": "r²SCAN+rVV10", "starting_structure": "a measured one from the Crystallography Open Database"}, "ground_state": {"method": "r²SCAN+rVV10", "program": "dft", "energy_above_hull_meV_per_atom": 242, "magnetic_order": "none"}, "notes_on_the_results": {"notes": ["By Löwdin's projections, Br's p orbital along the axis of Vzz holds 1.20 electrons, and the two across it 1.94 each on average. These counts move charge from anions to cations, so they compare only between sites with like neighbours, and to about 0.03 electron. In our tests such counts followed large changes of a gradient, but not always those of about 10%.", "Where the asymmetry is near 1, Vzz's sign and axis say little.", "The remaining notes are on the crystal's structure and ground state.", "Its volume ends 8% smaller than in the measured structure from which it began. The calculation leaves out thermal and zero-point expansion."]}, "run_times": {"this_property": ["r²SCAN+rVV10 single point with electric field gradients (74 atoms, 60 k-points): 30 s on 16 vCPUs (AMD EPYC).", "r²SCAN+rVV10 single point (74 atoms, 60 k-points): 52 s on 16 vCPUs (AMD EPYC).", "Together these used 22 vCPU-minutes."]}}